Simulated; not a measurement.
{"formula": "PdF2", "space_group": "P3_121", "property": "orbital make-up of the electronic states", "method": {"name": "r²SCAN, with Löwdin's projections of the states", "program": "our DFT code", "known_error": "In our tests on 61 crystals, our DFT code and VASP agreed within 0.05 eV on a centre and 1 point on a share nine times in ten, but another choice of orbitals often changes a share by 10 to 60% of itself, and typically moves a centre by 0.1 eV, or by 0.3 for an early metal's d and 0.7 for a metal's p."}, "notes": ["Our DFT code projects the states on free atoms' orbitals, made orthogonal by Löwdin's method, and our own script averages over energy, so counts and shares are approximate.", "A shell's centre is the mean energy of the middle 80% of its filled states, over all its element's atoms, and its marks are the means around their 10% and 90% points. Its count includes its share of the bonds, so a formally empty shell has one too.", "What a shell has below the lowest energy that is counted, as in the 2s bands of N, O and F, is left out, so its count can be short.", "Energies are from the valence-band top, and states are counted down to −12 eV. A shell may have gaps between its marks, so its centre is a mean and needn't be a level. Weight in a distant band can pull a mark far out, and the centre too.", "The shares of the highest filled and the lowest empty state are means over any states that are degenerate with them. Those within 0.3 eV can differ, since a flatter band nearby can outweigh that state.", "The rest of the states lies in shells that aren't named, such as most elements' outer s, or in no orbital, as between the atoms. Most metals' empty p shells aren't projected on, so their neighbours' counts and shares take in part of that weight."], "caution": "The crystal's structure or ground state is in some doubt; see the notes after the results.", "structure": {"cell": {"a": 4.474, "c": 7.897}, "sites": [["Pd", "3a", 0.4397, 0, "1/3"], ["F", "6c", 0.2045, 0.5332, 0.4368]], "relaxed_in": "r²SCAN", "starting_structure": "a calculated one from the Open Quantum Materials Database"}, "values": {"filled_shells": {"Pd 4d": {"electrons_per_atom": 8.4, "centre_eV": -1.4, "lower_mark_eV": -5.8, "upper_mark_eV": -0.3}, "F 2p": {"electrons_per_atom": 5.5, "centre_eV": -4.87, "lower_mark_eV": -6.6, "upper_mark_eV": -2.3}}, "shares_within_0.3_eV_of_the_valence_band_top_percent": {"Pd 4d": 79, "F 2p": 15, "the rest": 7}, "shares_within_0.3_eV_of_the_conduction_band_bottom_percent": {"Pd 4d": 67, "F 2p": 26, "the rest": 7}, "shares_of_the_highest_filled_state_percent": {"Pd 4d": 79, "F 2p": 15, "the rest": 5}, "shares_of_the_lowest_empty_state_percent": {"Pd 4d": 69, "F 2p": 25, "the rest": 6}}, "ground_state": {"method": "r²SCAN", "program": "our DFT code", "energy_above_hull_meV_per_atom": 83, "magnetic_order": "none"}, "notes_on_the_results": {"notes": ["The remaining notes are on the crystal's structure and ground state.", "The crystal lies 83 meV per atom above another structure of this formula, a measured one (COD 1008246) in space group Pa-3.", "Another structure of this formula, a measured one (COD 2310524) in space group P4_2/mnm, lies 81 meV per atom below the crystal.", "In our tests on compounds of Rh, Ir, Pd, Pt or Au with oxygen or a halogen, so narrow a gap in r²SCAN was typically 45 to 65% narrower than HSE06's, which may itself be too wide."]}, "run_times": {"this_property": ["Our DFT code, r²SCAN single point with density of states (9 atoms, 196 k-points, 1,372-point k-mesh for the density of states): 10 s on 16 vCPUs (AMD EPYC)."]}}